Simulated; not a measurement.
{"series": "Ag adatoms on metals' fcc (100) faces", "what_changes": "the substrate's metal", "about": "These values are gathered from the members' own records, and the series may have further members that aren't given here. A pair of members is compared in the methods that have both. The methods disagree on it if two put it in opposite orders, each by more than any stated margin, and it's otherwise too close to tell if one is within that margin. Signs are counted likewise. A percentage is null where the mean size is within the margin. Agreement between methods doesn't show that they're right.", "quantities": [{"quantity": "barrier for hopping, in the easiest direction, in eV", "methods_and_checks": ["Plane-wave PAW in the DFT code. Sites and paths were searched on a learned potential that was corrected to each member's first method, and were converged in every semilocal one, while any hybrid's values are single points. A barrier for hopping is the highest saddle on the lowest route that was found from the adatom's lowest site to a copy of it, less that site's energy. On flat faces, mostly of metals, r²SCAN+rVV10's barriers have a median error of 26% against 87 measurements, which misses our mark of 20%."], "members": [{"member": "Al(100)", "r²SCAN+rVV10": 0.651, "PBEsol": 0.674, "RPBE": 0.49}, {"member": "fcc Co(100)", "RPBE": 0.255, "r²SCAN+rVV10": 0.299}, {"member": "Ni(100)", "RPBE": 0.317, "r²SCAN+rVV10": 0.413}, {"member": "Cu(100)", "r²SCAN+rVV10": 0.438, "PBEsol": 0.457, "RPBE": 0.342}, {"member": "Rh(100)", "note": "Its own record lists a doubt.", "r²SCAN+rVV10": 0.48, "PBEsol": 0.506, "RPBE": 0.361}, {"member": "Pd(100)", "note": "Its own record lists a doubt.", "PBEsol": 0.562, "r²SCAN+rVV10": 0.532, "RPBE": 0.404}, {"member": "Ag(100)", "r²SCAN+rVV10": 0.542, "PBEsol": 0.564, "RPBE": 0.398}, {"member": "Ir(100)", "r²SCAN+rVV10": 0.499, "PBEsol": 0.536, "RPBE": 0.377}, {"member": "Pt(100)", "r²SCAN+rVV10": 0.556, "PBEsol": 0.597, "RPBE": 0.419}, {"member": "Au(100)", "r²SCAN+rVV10": 0.607, "PBEsol": 0.634, "RPBE": 0.448}], "agreement": {"margin": 0.02, "RPBE against r²SCAN+rVV10": {"on_each_member's_sign": {"agree": 10, "disagree": 0}, "on_each_pair's_order": {"agree": 40, "disagree": 0, "too_close_to_tell": 5}, "mean_difference": -0.121, "mean_absolute_difference_as_percent_of_the_mean_size": 24.0, "mean_absolute_difference_in_changes_between_members_as_percent_of_their_mean_size": 33.6}, "PBEsol against r²SCAN+rVV10": {"on_each_member's_sign": {"agree": 8, "disagree": 0}, "on_each_pair's_order": {"agree": 25, "disagree": 0, "too_close_to_tell": 3}, "mean_difference": 0.0281, "mean_absolute_difference_as_percent_of_the_mean_size": 5.2, "mean_absolute_difference_in_changes_between_members_as_percent_of_their_mean_size": 10.9}}}, {"quantity": "barrier for exchange with a surface atom, in eV", "methods_and_checks": ["Plane-wave PAW in the DFT code. Sites and paths were searched on a learned potential that was corrected to each member's first method, and were converged in every semilocal one, while any hybrid's values are single points. In an exchange the adatom takes a surface atom's place, and that atom becomes the adatom. On flat faces, mostly of metals, r²SCAN+rVV10's barriers have a median error of 26% against 87 measurements, which misses our mark of 20%."], "members": [{"member": "Al(100)", "r²SCAN+rVV10": 0.497, "PBEsol": 0.4, "RPBE": 0.477}, {"member": "Ag(100)", "r²SCAN+rVV10": 0.702, "PBEsol": 0.753, "RPBE": 0.532}, {"member": "Pt(100)", "r²SCAN+rVV10": 0.9, "PBEsol": 1.011, "RPBE": 0.786}, {"member": "Au(100)", "r²SCAN+rVV10": 0.424, "PBEsol": 0.49, "RPBE": 0.305}], "agreement": {"margin": 0.02, "all methods": {"on_each_member's_sign": {"agree": 4, "disagree": 0}, "on_each_pair's_order": {"agree": 5, "disagree": 1}}, "PBEsol against r²SCAN+rVV10": {"on_each_member's_sign": {"agree": 4, "disagree": 0}, "on_each_pair's_order": {"agree": 5, "disagree": 1}, "mean_difference": 0.0327, "mean_absolute_difference_as_percent_of_the_mean_size": 12.9, "mean_absolute_difference_in_changes_between_members_as_percent_of_their_mean_size": 39.1}, "RPBE against r²SCAN+rVV10": {"on_each_member's_sign": {"agree": 4, "disagree": 0}, "on_each_pair's_order": {"agree": 6, "disagree": 0}, "mean_difference": -0.106, "mean_absolute_difference_as_percent_of_the_mean_size": 16.8, "mean_absolute_difference_in_changes_between_members_as_percent_of_their_mean_size": 27.9}}}, {"quantity": "adsorption energy, in eV", "methods_and_checks": ["Plane-wave PAW in the DFT code. Sites and paths were searched on a learned potential that was corrected to each member's first method, and were converged in every semilocal one, while any hybrid's values are single points. An adsorption energy is from the clean slab and the free atom, and is negative where the atom binds. Against 26 measured adsorption energies of metal atoms, nearly all on metals, r²SCAN+rVV10's median error is 26% (0.53 eV; always guessing the measured median gives 15%), and it binds too strongly in 21. That misses our mark of 10%."], "members": [{"member": "Al(100)", "r²SCAN+rVV10": -2.911, "PBEsol": -3.027, "RPBE": -2.167}, {"member": "fcc Co(100)", "RPBE": -2.038, "r²SCAN+rVV10": -2.735}, {"member": "Ni(100)", "RPBE": -2.133, "r²SCAN+rVV10": -3.096}, {"member": "Cu(100)", "r²SCAN+rVV10": -2.836, "PBEsol": -2.765, "RPBE": -1.891}, {"member": "Rh(100)", "note": "Its own record lists a doubt.", "r²SCAN+rVV10": -3.245, "PBEsol": -3.153, "RPBE": -2.25}, {"member": "Pd(100)", "note": "Its own record lists a doubt.", "PBEsol": -3.066, "r²SCAN+rVV10": -3.121, "RPBE": -2.138}, {"member": "Ag(100)", "r²SCAN+rVV10": -2.579, "PBEsol": -2.518, "RPBE": -1.672}, {"member": "Ir(100)", "r²SCAN+rVV10": -3.563, "PBEsol": -3.446, "RPBE": -2.516}, {"member": "Pt(100)", "r²SCAN+rVV10": -3.541, "PBEsol": -3.411, "RPBE": -2.466}, {"member": "Au(100)", "r²SCAN+rVV10": -2.921, "PBEsol": -2.836, "RPBE": -1.903}], "agreement": {"margin": 0.02, "all methods": {"on_each_member's_sign": {"agree": 10, "disagree": 0}, "on_each_pair's_order": {"agree": 38, "disagree": 4, "too_close_to_tell": 3}}, "RPBE against r²SCAN+rVV10": {"on_each_member's_sign": {"agree": 10, "disagree": 0}, "on_each_pair's_order": {"agree": 38, "disagree": 4, "too_close_to_tell": 3}, "mean_difference": 0.937, "mean_absolute_difference_as_percent_of_the_mean_size": 30.7, "mean_absolute_difference_in_changes_between_members_as_percent_of_their_mean_size": 36.0}, "PBEsol against r²SCAN+rVV10": {"on_each_member's_sign": {"agree": 8, "disagree": 0}, "on_each_pair's_order": {"agree": 27, "disagree": 0, "too_close_to_tell": 1}, "mean_difference": 0.0619, "mean_absolute_difference_as_percent_of_the_mean_size": 2.9, "mean_absolute_difference_in_changes_between_members_as_percent_of_their_mean_size": 18.4}}}]}